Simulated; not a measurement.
{"property": "core-level binding energies and their shifts (XPS)", "surface": "bare NiAl(110)", "species": "SiBr4 (silicon tetrabromide), after a reaction on the surface. It is split into Br3Si (bonded to the surface's Al and Ni) and Br (bonded to the surface's Al and Ni). Within the adsorbate 1 Br–Si bond opened.", "structure_from": "r²SCAN+rVV10 in our DFT code relaxed it, after a search with a learned potential. That search was for the whole adsorbate and met this product on the way, so other products may lie lower, and the barrier to it wasn't calculated. In that functional it lies at -2.12 eV from the clean slab and the free adsorbate.", "series": ["Core levels of the products of the adsorption of the compounds SiX4 on bare NiAl(110), changing the ligands", "Core levels of the products of the adsorption of SiBr4 on bare silicides and aluminides, changing the compound"], "slab": "The slab was cut from the bulk crystal, with 4 atomic layers. The lowest 2 are held at the bulk's places. Here its cell has 32 Ni, 32 Al, Si and 4 Br in all, on 0.92 nm², which makes 1.08 of the added species per nm².", "definition": "A binding energy is the energy that takes one electron out of that atom's core shell, with the other electrons relaxed and the nuclei held, as in the main line of an X-ray photoelectron spectrum (XPS). It counts from the Fermi level. For a shift from a gas, the clean face's work function is added. A shift is this line less the other, so that a positive one is a higher binding energy. Its initial-state part is the change in the depth of the shell's Kohn–Sham level without a hole, and its final-state part is the rest, which is negative where the hole is better screened. Satellites, multiplets and vibrations are left out.", "method": "Plane-wave PAW DFT in VASP 6.6.1, in r²SCAN, RPBE and PBEsol, all on that one structure, with a cutoff of 450 eV, real-space projectors, Gaussian smearing of 0.15 eV, a Γ-centred 3×3 mesh, and the Coulomb kernel cut off across the vacuum. The PAW files are Ni, Al_GW, Si_GW and Br_GW. Each energy is the difference of two self-consistent total energies, with and without the hole (ΔSCF). The hole is spherical and has no spin, and the rest of the core is frozen. The runs have no spin. The electron goes to the Fermi level. Our own classical correction, for a charge and its mirror image with the calculated dipole, takes out the repulsion of the hole's periodic images. Charges are Bader's, from critic2, and count the hole's own. They're only a rough guide to a shift, since a hole makes its atom's basin swell, and the border between two atoms of one element moves easily. So a species' gain of Bader electrons overstates what the hole draws from the slab, most of all where its atom is bonded to the surface. A bond here is a distance within about 0.4 Å of the sum of two covalent radii.", "scale": "The calculation gives only differences, so each functional is made to match one measured line of each element, which no shift depends on: Si 2p3/2 at 107.1 eV in SiH4 gas (our estimate from the 107.3 eV that Ozaki et al., 2016 give for Si 2p, which we take for the doublet's centre); Br 3d5/2 at 77.36 eV in HBr gas (as given by Beach, 1985); Ni 2p3/2 at 852.8 eV from the Fermi level in NiAl (as given by Hsu et al., 1988); Al 2p3/2 at 72.7 eV from the Fermi level in aluminium (as given by Preobrajenski et al., 2021).", "known_errors": "Our lab check was on faces of metals, clean and with atoms or small molecules. r²SCAN missed 19 measured shifts of the substrate's own top atoms by 0.07 eV on average, or 20% of their mean size (RPBE by 0.06 eV and PBEsol by 0.06 eV), and by 0.1 at most, and had the right sign in 15 of the 15 of 0.2 eV or more. It missed 34 binding energies by 0.20 eV on average, or 0.05% (RPBE by 0.26 eV and PBEsol by 0.27 eV), and by 0.7 at most. In a change of those from one species or surface to another it missed by 0.29 eV, or 23% of the changes' mean size. That met our own marks. It had no case like this one, with such a species on this sort of substrate, so these values' errors may be larger. The scale of Al is set in a metallic crystal, and carries over to other materials less well. On such scales r²SCAN's binding energies of gases were off from measurements by -0.1 to +0.1 eV for Sn, -1.2 to -0.3 eV for Ti, -1.1 to -0.3 eV for Cr, +0.3 to +0.4 eV for Fe and +0.2 to +0.9 eV for Co (at most 0.3%), and no other element was tested. A distance between such a line and another element's has that error too, and shifts between like compounds should be surer. On the molecules by which we chose the PAW files, r²SCAN's shifts differed on average from those of all-electron PySCF, whose whole core relaxes, by 0.18 eV for Si (7%; 6 molecules; 0.11 eV in the final-state part alone), 0.08 eV for Br (3%; 4 molecules; 0.01 eV in the final-state part alone), 0.08 eV for Ni (8%; 3 molecules; 0.23 eV in the final-state part alone) and 0.15 eV for Al (6%; 6 molecules; 0.09 eV in the final-state part alone). In tests on Al, Cu or Ru, a line moved by 0.02 eV on average and 0.07 at most with the holes twice as far apart, at the same coverage (6 holes, in PBEsol); by 0.01 eV on average and 0.02 at most with a finer k-mesh (6 holes, in PBEsol); by 0.04 eV on average and 0.14 at most with a cutoff of 600 eV and exact projectors (6 holes, in r²SCAN). At the top of a tall species the holes' distance moved one by 0.11 eV. No thicker slab of a metal was tested. No shift of a surface species from a free molecule was checked against measurements, and such a one also has the error of the face's vacuum level. The lines are for this coverage, and include the field of the species in the other cells. In three PBEsol tests outside metals, a quarter of the coverage moved a line by 0.14 to 0.37 eV, or 14 to 27% of the species' change to the vacuum level. A line also depends on its structure: bonds 0.02 Å shorter moved one molecule's Hf 4f by 0.22 eV.", "substrate": {"about": "Its own lines are of a hole in a supercell of 128 atoms of the bulk crystal, at the slab's calculated lattice. The scales' crystals have lattices of their own, so even a pure metal's line can differ a little from the one that sets its scale.", "binding_energy_eV": {"Ni 2p3/2": {"r²SCAN": 852.87, "RPBE": 852.87, "PBEsol": 852.87}, "Al 2p3/2": {"r²SCAN": 72.42, "RPBE": 72.48, "PBEsol": 72.46}}, "clean_face's_work_function_eV": {"r²SCAN": 4.83, "RPBE": 4.62, "PBEsol": 4.81}, "work_function_with_the_species_in_r²SCAN_eV": 4.89}, "lines": [{"line": "Si 2p3/2", "atom": "Si1", "which_is": "Si in Br3Si, bonded to 3 Br, and to Ni of the surface", "atoms_like_it_with_itself": 1, "bond_lengths_ang": {"Br": [2.25, 2.31, 2.34], "surface Ni": [2.17]}, "height_over_the_clean_face's_outermost_heavy_atom_ang": 2.1, "binding_energy_eV": {"r²SCAN": 101.36, "RPBE": 101.26, "PBEsol": 101.32}, "shifts": [{"from": "free SiBr4's Si bonded to 4 Br", "eV": {"r²SCAN": -3.47, "RPBE": -3.45, "PBEsol": -3.34}, "initial-state_part_in_r²SCAN_eV": -0.88, "final-state_part_in_r²SCAN_eV": -2.59}], "in_r²SCAN": {"bader_charge_without_and_with_the_hole_e": [1.71, 0.7], "species'_gain_of_bader_electrons_with_the_hole": 1.1, "correction_for_the_hole's_images_already_included_eV": -0.01}}, {"line": "Br 3d5/2", "atom": "Br2", "which_is": "Br, bonded to 2 Ni and Al of the surface", "atoms_like_it_with_itself": 1, "bond_lengths_ang": {"surface Ni": [2.52, 2.55], "surface Al": [2.53]}, "height_over_the_clean_face's_outermost_heavy_atom_ang": 1.9, "binding_energy_eV": {"r²SCAN": 69.28, "RPBE": 69.34, "PBEsol": 69.34}, "shifts": [{"from": "free SiBr4's Br bonded to Si", "eV": {"r²SCAN": -2.44, "RPBE": -2.49, "PBEsol": -2.37}, "initial-state_part_in_r²SCAN_eV": 0.52, "final-state_part_in_r²SCAN_eV": -2.96}], "in_r²SCAN": {"bader_charge_without_and_with_the_hole_e": [-0.59, -0.08], "species'_gain_of_bader_electrons_with_the_hole": 0.56, "correction_for_the_hole's_images_already_included_eV": 0.0}}, {"line": "Br 3d5/2", "atom": "Br3", "which_is": "Br in Br3Si, bonded to Si, and to Al of the surface", "atoms_like_it_with_itself": 1, "bond_lengths_ang": {"Si": [2.34], "surface Al": [2.8]}, "height_over_the_clean_face's_outermost_heavy_atom_ang": 2.9, "binding_energy_eV": {"r²SCAN": 69.33, "RPBE": 69.35, "PBEsol": 69.33}, "shifts": [{"from": "free SiBr4's Br bonded to Si", "eV": {"r²SCAN": -2.39, "RPBE": -2.48, "PBEsol": -2.38}, "initial-state_part_in_r²SCAN_eV": 0.1, "final-state_part_in_r²SCAN_eV": -2.49}], "in_r²SCAN": {"bader_charge_without_and_with_the_hole_e": [-0.69, -0.07], "species'_gain_of_bader_electrons_with_the_hole": 0.64, "correction_for_the_hole's_images_already_included_eV": -0.03}}, {"line": "Br 3d5/2", "atom": "Br4", "which_is": "Br in Br3Si, bonded to Si", "atoms_like_it_with_itself": 2, "bond_lengths_ang": {"Si": [2.25]}, "height_over_the_clean_face's_outermost_heavy_atom_ang": 3.5, "binding_energy_eV": {"r²SCAN": 69.26, "RPBE": 69.28, "PBEsol": 69.25}, "shifts": [{"from": "free SiBr4's Br bonded to Si", "eV": {"r²SCAN": -2.46, "RPBE": -2.55, "PBEsol": -2.47}, "initial-state_part_in_r²SCAN_eV": -0.33, "final-state_part_in_r²SCAN_eV": -2.13}], "in_r²SCAN": {"bader_charge_without_and_with_the_hole_e": [-0.67, -0.03], "species'_gain_of_bader_electrons_with_the_hole": 0.68, "range_of_the_like_atoms'_initial-state_shifts_from_this_one_eV": [0.0, 0.33], "correction_for_the_hole's_images_already_included_eV": -0.06}}, {"line": "Ni 2p3/2", "atom": "Ni5", "which_is": "surface Ni bonded to 6 Al and 4 Ni, and to Br of the species", "atoms_like_it_with_itself": 2, "bond_lengths_ang": {"Al": [2.39, 2.42, 2.47, 2.51, 2.52, 2.58], "Ni": [2.78, 2.78, 2.87, 2.88], "species Br": [2.55]}, "height_over_the_clean_face's_outermost_heavy_atom_ang": -0.2, "binding_energy_eV": {"r²SCAN": 852.52, "RPBE": 852.52, "PBEsol": 852.52}, "shifts": [{"from": "the substrate's own line", "eV": {"r²SCAN": -0.35, "RPBE": -0.35, "PBEsol": -0.35}, "initial-state_part_in_r²SCAN_eV": -0.32, "final-state_part_in_r²SCAN_eV": -0.03}], "in_r²SCAN": {"bader_charge_without_and_with_the_hole_e": [-1.43, -0.65], "correction_for_the_hole's_images_already_included_eV": 0.0}}, {"line": "Al 2p3/2", "atom": "Al6", "which_is": "surface Al bonded to 6 Ni and 4 Al, and to Br of the species", "atoms_like_it_with_itself": 2, "bond_lengths_ang": {"Ni": [2.45, 2.48, 2.49, 2.54, 2.55, 2.58], "Al": [2.88, 2.9, 2.93, 2.97], "species Br": [2.8]}, "height_over_the_clean_face's_outermost_heavy_atom_ang": 0.1, "binding_energy_eV": {"r²SCAN": 72.76, "RPBE": 72.8, "PBEsol": 72.79}, "shifts": [{"from": "the substrate's own line", "eV": {"r²SCAN": 0.33, "RPBE": 0.32, "PBEsol": 0.34}, "initial-state_part_in_r²SCAN_eV": 0.56, "final-state_part_in_r²SCAN_eV": -0.23}], "in_r²SCAN": {"bader_charge_without_and_with_the_hole_e": [1.67, 0.14], "range_of_the_like_atoms'_initial-state_shifts_from_this_one_eV": [0.0, 0.06], "correction_for_the_hole's_images_already_included_eV": 0.0}}, {"line": "Ni 2p3/2", "atom": "Ni7", "which_is": "surface Ni bonded to 6 Al and 4 Ni, and to Si of the species", "atoms_like_it_with_itself": 1, "bond_lengths_ang": {"Al": [2.44, 2.46, 2.48, 2.48, 2.51, 2.52], "Ni": [2.8, 2.81, 2.88, 2.94], "species Si": [2.17]}, "height_over_the_clean_face's_outermost_heavy_atom_ang": -0.1, "binding_energy_eV": {"r²SCAN": 853.52, "RPBE": 853.45, "PBEsol": 853.42}, "shifts": [{"from": "the substrate's own line", "eV": {"r²SCAN": 0.65, "RPBE": 0.58, "PBEsol": 0.55}, "initial-state_part_in_r²SCAN_eV": 0.63, "final-state_part_in_r²SCAN_eV": 0.02}], "in_r²SCAN": {"bader_charge_without_and_with_the_hole_e": [-1.87, -1.07], "correction_for_the_hole's_images_already_included_eV": 0.0}}], "agreement_of_the_functionals": {"shifts_whose_sign_they_agree_on": 7, "shifts_whose_sign_they_disagree_on": 0, "their_mean_span": "0.08 eV, or 4% of the shifts' mean size"}, "clean_face's_top_atoms'_binding_energies_in_r²SCAN_eV": ["Al bonded to 6 Ni and 4 Al, 0.0 Å deep: 72.25", "Ni bonded to 6 Al and 4 Ni, 0.2 Å deep: 852.50", "Al bonded to 8 Ni and 6 Al, 2.1 Å deep: 72.27", "Ni bonded to 8 Al and 6 Ni, 2.1 Å deep: 852.83"], "structure": {"about": "In Å, with z along the outward normal. The atoms with lines are numbered, and the rest of the species and the slab's nearest atoms follow.", "cell_ang": [[11.43, 0.0, 0.0], [-5.715, 8.082, 0.0], [0.0, 0.0, 20.0]], "atoms": ["Si1 0.00 0.00 0.00", "Br2 1.73 3.66 -0.21", "Br3 -1.21 -1.84 0.78", "Br4 1.77 -0.06 1.39", "Ni5 0.24 4.11 -2.23", "Al6 -1.18 -1.98 -2.02", "Ni7 0.24 0.05 -2.15", "Br -1.27 1.71 0.89", "Al -1.17 4.09 -4.16", "Al 1.67 4.08 -4.18", "Al 1.71 1.99 -2.11", "Ni 3.12 4.12 -2.26", "Al -1.18 0.06 -4.17", "Al -1.19 6.11 -2.06", "Al 1.68 0.05 -4.17", "Ni 0.29 -3.97 -2.28", "Al 1.72 -1.97 -2.10", "Al -1.23 2.09 -2.05", "Al 1.66 6.19 -2.14", "Ni -2.64 0.06 -2.31", "Ni 0.25 -1.94 -4.14", "Ni -2.60 -1.98 -4.16", "Ni 0.25 6.10 -4.18", "Ni 0.25 2.06 -4.10", "Ni -2.64 4.09 -2.27", "Al 4.55 4.10 -4.16", "Ni 3.18 0.06 -2.29"]}, "run_times": ["the ground state of a slab in VASP, in PBEsol and then RPBE and then r²SCAN (69 atoms): 1,089 s on 16 vCPUs (AMD EPYC).", "a core hole of a slab in VASP, in PBEsol and then RPBE and then r²SCAN, 7 runs (69 atoms): 745 to 1,124 s each on 16 vCPUs (AMD EPYC, Intel Xeon)."]}